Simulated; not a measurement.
{"material": "Fm-3m NbN(100) on I4/mcm Zr₂Si(001)", "family": "joints between two conductors", "design": {"substrate": "Zr2Si", "film": "NbN", "fit": 1}, "method": "One abrupt interface between two stoichiometric slabs in vacuum, at 0 K, with the film strained to the substrate. Indices are on the axes of each space group's standard setting. Each crystal was relaxed beforehand in r²SCAN+rVV10 in VASP. The learned potential PET-MAD ranked its faces and endings, and with D3 chose the arrangement, and but for magnetic metals and some other magnets set the film's thinning and inner displacements and each slab's far face, which DFT holds as they are. r²SCAN+rVV10 in our DFT code (PAW, 480 eV, dipole correction) relaxed up to 6 Å on each side of the interface, and the same atoms of each slab alone, for up to three pairs of endings. The values are those of the pair with the highest work of separation less the cost of its two cuts, which is the potential's less what the bare slabs gain in DFT.", "check_against_measurements": {"summary": "The works were compared with published values for 30 pairs. The 6 pairs of solid elements, whose values rest on estimated surface energies, were 0.27 J/m² off (root mean square), but the 24 of a metal on a carbide, nitride or boride, mostly measured as liquid drops and then raised by 28% (the median by which the solid metals' calculated surface energies exceed their liquids' measured surface tensions), were 1.3 J/m² too high on average, and their differences hardly beat predicting none (1.15 against 1.26 J/m²). The work functions of 41 faces, nearly all of elements, were 0.31 eV off, and 0.11 eV too low on average. Works between other compounds, and the distance, are unchecked. About a fifth of the library was added after this comparison: most of its magnets, ordered alloys and semimetals, every crystal of over 24 atoms, and those with Pr, Nd or a noble gas.", "properties": {"work of separation": {"bar": "missed, with an error in a change of 1.18 J/m², against a bar of 0.45 and 1.44 for predicting no change", "least_change_taken_as_resolved": "1.45 J/m²"}, "contact potential": {"bar": "missed, with an error in a change of 0.41 eV, against a bar of 0.30 and 0.82 for predicting no change", "least_change_taken_as_resolved": "0.45 eV"}}}, "warnings": ["Nothing tests how far the two crystals would react in time, or whether this interface could be grown. Other faces, endings or oxygen contents can give very different values."], "substrate": {"formula": "Zr2Si", "space_group": "I4/mcm", "lattice_lengths_A": [6.619, 6.619, 5.284], "face": "(001)", "cells_in_the_ending": 1, "outer_planes_before_relaxing": "Zr₄, Si₂ at 1.3 Å, Zr₄ at 2.6 Å", "on_the_relaxed_bare_face": "each element's outermost atom lies at a depth of 0.0 Å for Zr and 1.2 Å for Si", "bare_work_function_eV": 4.11}, "film": {"formula": "NbN", "space_group": "Fm-3m", "lattice_lengths_A": [4.404, 4.404, 4.404], "face": "(100)", "cells_in_the_ending": 1, "outer_planes_before_relaxing": "NbN, NbN at 2.2 Å", "on_the_relaxed_bare_face": "each element's outermost atom lies at a depth of 0.0 Å for N and 0.3 Å for Nb", "note": "The lattice lengths are the unstrained crystal's, and the bare levels the strained film's.", "bare_work_function_eV": 3.23}, "fit": "9 cells of NbN(100) on 2 of Zr₂Si(001), with [01-1] along [110], in 87.6 Å² and 168 atoms; the film is strained by +0.2% and +0.2% in the plane and +0.2% along its normal", "values": {"work_of_separation_J_per_m2": 2.92, "shortest_distance_across_A": 2.23, "contact_potential_eV": -0.88}, "standard_errors": {}, "definitions": {"work_of_separation_J_per_m2": "The energy to part the interface into two relaxed slabs, with the film still strained.", "shortest_distance_across_A": "The shortest distance between an atom of the substrate and one of the film.", "contact_potential_eV": "The film's work function less the substrate's, on the bare faces that join."}, "search": ["the learned potential PET-MAD, with D3's dispersion, relaxed 30 placings of 3 pairs of endings, and has a work of separation of 2.75 J/m² for this one", "Zr₂Si ends, before relaxing and in one cell of its face, in Zr₄, Si₂ at 1.3 Å, Zr₄ at 2.6 Å", "NbN ends, before relaxing and in one cell of its face, in NbN, NbN at 2.2 Å"], "other_endings": ["in the same DFT with Zr₂Si ending in Si, Zr₄ at 1.3 Å, Si₂ at 2.6 Å (the cut goes through a plane of Si₂, and leaves it partly filled, with Si), which ranks 0.36 J/m² behind: contact potential −1.08 eV and work of separation 2.53 J/m², with a bare work function of 4.30 eV for Zr₂Si and N–Si nearest across (its joined cell's furthest atom, of Si, moved 2.35 Å; less sure, for a rearranged joined cell)", "in the same DFT with Zr₂Si ending in Si₂, Zr₄ at 1.3 Å, Si₂ at 2.6 Å, which ranks 0.77 J/m² behind: contact potential −1.59 eV and work of separation 2.16 J/m², with a bare work function of 4.82 eV for Zr₂Si and N–Si nearest across (its joined cell's furthest atom, of N, moved 0.95 Å)"], "bonding": "shortest distance across 2.23 Å (N–Zr, the film's atom first); contacts within 1.17 times their covalent radii and 0.7 Å of both atoms' shortest: N–Zr 9.1 per nm² at 2.23–2.35 Å, Nb–Zr 9.1 per nm² at 2.91–2.94 Å", "structure": {"cell_A": [[6.619, 6.619, 0.0], [-6.619, 6.619, 0.0], [0.0, 0.0, 38.4]], "symbols": "Si Si Zr Zr Zr Zr Si Si Zr Zr Zr Zr Si Si Zr Zr Zr Zr Si Si Zr Zr Zr Zr Si Si Zr Zr Zr Zr Si Si Zr Zr Zr Zr Si Si Zr Zr Zr Zr Si Si Zr Zr Zr Zr Si Si Zr Zr Zr Zr Si Si Zr Zr Zr Zr Nb N Nb N Nb N Nb N Nb N Nb N Nb N Nb N Nb N Nb N Nb N Nb N Nb N Nb N Nb N Nb N Nb N Nb N Nb N Nb N Nb N Nb N Nb N Nb N Nb N Nb N Nb N Nb N Nb N Nb N Nb N Nb N Nb N Nb N Nb N Nb N Nb N Nb N Nb N Nb N Nb N Nb N Nb N Nb N Nb N Nb N Nb N Nb N Nb N Nb N Nb N Nb N Nb N Nb N", "substrate_atoms": 60, "positions_from_the_learned_potential_A": [[-0.0, 0.0, 6.61], [3.31, 3.31, 6.61], [2.22, 5.52, 7.71], [-2.21, 7.72, 7.7], [1.09, 2.21, 7.7], [-1.1, 11.03, 7.71], [-3.31, 9.93, 9.05], [-0.0, 0.0, 9.05], [-1.04, 8.89, 10.34], [1.04, 4.35, 10.33], [4.35, 5.58, 10.34], [-4.35, 7.66, 10.34], [0.0, 0.0, 11.67], [3.31, 3.31, 11.67], [2.27, 5.58, 13.0], [-2.27, 7.66, 13.0], [1.04, 2.27, 13.0], [-1.04, 10.97, 13.0], [-3.31, 9.93, 14.3], [-0.0, 0.0, 14.3], [-1.07, 8.85, 15.65], [1.08, 4.39, 15.65], [4.39, 5.55, 15.64], [-4.38, 7.69, 15.64], [-0.0, 0.01, 16.89], [-3.31, 9.93, 17.0], [2.62, 5.63, 18.33], [-2.57, 7.61, 18.3], [0.98, 2.59, 18.3], [-1.0, 10.66, 18.32], [-0.0, 6.62, 6.61], [-3.31, 3.31, 6.61], [-4.4, 5.52, 7.71], [4.41, 7.72, 7.7], [1.09, 8.83, 7.7], [-1.1, 4.41, 7.71], [-3.31, 3.31, 9.05], [-0.0, 6.62, 9.05], [-1.04, 2.27, 10.34], [1.04, 10.97, 10.33], [-2.27, 5.58, 10.34], [2.27, 7.66, 10.34], [0.0, 6.62, 11.67], [3.31, 9.93, 11.67], [-4.35, 5.58, 13.0], [4.35, 7.66, 13.0], [1.04, 8.89, 13.0], [-1.04, 4.35, 13.0], [3.31, 9.93, 14.31], [0.0, 6.62, 14.3], [-1.0, 2.31, 15.59], [1.0, 10.93, 15.58], [-2.31, 5.62, 15.59], [2.31, 7.61, 15.59], [0.01, 6.61, 16.9], [3.29, 9.92, 16.85], [-4.66, 5.36, 18.27], [4.64, 7.91, 18.26], [1.27, 8.58, 18.29], [-1.31, 4.63, 18.25], [-0.87, 5.63, 31.52], [-3.08, 5.63, 31.79], [-3.08, 5.63, 29.6], [-0.87, 5.63, 29.41], [-0.88, 5.63, 27.25], [-3.09, 5.63, 27.25], [-3.32, 5.72, 25.16], [-1.09, 5.47, 24.96], [-1.07, 5.49, 22.69], [-3.27, 5.67, 22.96], [-3.16, 5.52, 20.74], [-1.09, 5.51, 20.42], [1.34, 7.84, 31.52], [-0.87, 7.84, 31.79], [-0.87, 7.84, 29.6], [1.33, 7.84, 29.41], [1.33, 7.84, 27.25], [-0.88, 7.84, 27.25], [-1.15, 7.67, 25.15], [1.07, 7.69, 24.96], [1.1, 7.74, 22.7], [-1.1, 7.68, 22.92], [-0.96, 7.98, 20.7], [1.1, 7.81, 20.46], [-3.08, 3.42, 31.52], [1.34, 10.04, 31.79], [1.33, 10.05, 29.6], [-3.08, 3.43, 29.41], [-3.09, 3.42, 27.25], [1.33, 10.04, 27.25], [1.12, 9.89, 25.16], [-3.32, 3.52, 24.98], [-3.28, 3.44, 22.75], [1.12, 9.93, 22.96], [1.15, 10.12, 20.74], [-3.29, 3.35, 20.48], [1.34, 3.42, 31.52], [-0.87, 3.43, 31.79], [-0.87, 3.43, 29.6], [1.33, 3.43, 29.41], [1.33, 3.42, 27.25], [-0.88, 3.42, 27.25], [-1.14, 3.26, 25.16], [1.08, 3.28, 24.96], [1.16, 3.31, 22.7], [-1.07, 3.29, 22.96], [-1.11, 3.21, 20.74], [1.1, 3.19, 20.5], [3.54, 5.63, 31.52], [1.34, 5.63, 31.79], [1.33, 5.63, 29.6], [3.54, 5.63, 29.41], [3.53, 5.63, 27.25], [1.33, 5.63, 27.25], [1.12, 5.47, 25.15], [3.3, 5.72, 24.97], [3.37, 5.68, 22.73], [1.16, 5.53, 22.91], [0.94, 5.4, 20.7], [3.15, 5.55, 20.55], [-0.87, 1.22, 31.52], [3.54, 7.84, 31.79], [3.54, 7.84, 29.6], [-0.87, 1.22, 29.41], [-0.88, 1.22, 27.25], [3.53, 7.84, 27.25], [3.28, 7.92, 25.16], [5.51, 7.68, 24.96], [5.48, 7.7, 22.69], [3.3, 7.88, 22.97], [3.18, 7.78, 20.75], [5.48, 7.75, 20.44], [-3.08, 7.84, 31.52], [-5.28, 7.84, 31.79], [-5.29, 7.84, 29.6], [-3.08, 7.84, 29.41], [-3.09, 7.84, 27.25], [-5.29, 7.84, 27.25], [-5.51, 7.69, 25.15], [-3.33, 7.93, 24.95], [-3.29, 7.88, 22.7], [1.08, 1.11, 22.92], [-5.28, 7.62, 20.69], [-3.12, 7.74, 20.51], [-0.87, 10.04, 31.52], [-3.08, 10.04, 31.79], [-3.08, 10.05, 29.6], [-0.87, 10.04, 29.41], [-0.88, 10.04, 27.25], [-3.09, 10.04, 27.25], [3.3, 3.51, 25.14], [-1.11, 9.88, 24.97], [-1.08, 9.91, 22.71], [3.34, 3.48, 22.86], [3.3, 3.32, 20.57], [-1.09, 10.15, 20.53], [-5.28, 5.63, 31.52], [-0.87, 12.25, 31.79], [-0.87, 12.25, 29.6], [-5.29, 5.63, 29.41], [-5.29, 5.63, 27.25], [-0.88, 12.25, 27.25], [-1.14, 12.09, 25.14], [1.08, 12.11, 24.96], [-5.44, 5.53, 22.69], [-1.03, 12.1, 22.91], [5.32, 5.71, 20.69], [-5.45, 5.57, 20.44]], "relaxed_positions_A": [[-0.0, 0.0, 6.61], [3.31, 3.31, 6.61], [2.22, 5.52, 7.71], [-2.21, 7.72, 7.7], [1.09, 2.21, 7.7], [-1.1, 11.03, 7.71], [-3.31, 9.93, 9.05], [-0.0, 0.0, 9.05], [-1.04, 8.89, 10.34], [1.04, 4.35, 10.33], [4.35, 5.58, 10.34], [-4.35, 7.66, 10.34], [0.0, 0.0, 11.67], [3.31, 3.31, 11.67], [2.27, 5.58, 13.0], [-2.27, 7.66, 13.0], [1.04, 2.27, 13.0], [-1.04, 10.97, 13.0], [-3.31, 9.93, 14.31], [0.0, 0.0, 14.3], [-1.06, 8.85, 15.66], [1.06, 4.39, 15.65], [4.39, 5.56, 15.65], [-4.39, 7.69, 15.66], [0.0, -0.0, 16.98], [-3.31, 9.93, 16.98], [2.6, 5.6, 18.36], [-2.6, 7.64, 18.34], [1.02, 2.62, 18.36], [-1.03, 10.67, 18.35], [-0.0, 6.62, 6.61], [-3.31, 3.31, 6.61], [-4.4, 5.52, 7.71], [4.41, 7.72, 7.7], [1.09, 8.83, 7.7], [-1.1, 4.41, 7.71], [-3.31, 3.31, 9.05], [-0.0, 6.62, 9.05], [-1.04, 2.27, 10.34], [1.04, 10.97, 10.33], [-2.27, 5.58, 10.34], [2.27, 7.66, 10.34], [0.0, 6.62, 11.67], [3.31, 9.93, 11.67], [-4.35, 5.58, 13.0], [4.35, 7.66, 13.0], [1.04, 8.89, 13.0], [-1.04, 4.35, 13.0], [3.31, 9.93, 14.31], [-0.0, 6.62, 14.3], [-1.01, 2.3, 15.6], [1.01, 10.94, 15.61], [-2.3, 5.61, 15.6], [2.29, 7.63, 15.6], [0.0, 6.62, 16.98], [3.31, 9.92, 16.84], [-4.61, 5.31, 18.27], [4.63, 7.91, 18.29], [1.29, 8.63, 18.28], [-1.31, 4.62, 18.28], [-0.73, 5.53, 31.56], [-2.94, 5.54, 31.83], [-2.94, 5.54, 29.64], [-0.74, 5.54, 29.45], [-0.74, 5.53, 27.29], [-2.95, 5.53, 27.29], [-3.38, 5.54, 25.22], [-1.15, 5.52, 24.98], [-1.09, 5.56, 22.74], [-3.32, 5.54, 22.96], [-3.13, 5.45, 20.79], [-1.07, 5.43, 20.45], [1.47, 7.74, 31.56], [-0.73, 7.74, 31.83], [-0.73, 7.74, 29.64], [1.47, 7.74, 29.45], [1.47, 7.74, 27.29], [-0.74, 7.74, 27.29], [-1.18, 7.74, 25.22], [1.06, 7.74, 24.98], [1.1, 7.7, 22.75], [-1.12, 7.7, 22.93], [-0.98, 8.0, 20.74], [1.04, 7.82, 20.47], [-2.94, 3.33, 31.56], [1.48, 9.95, 31.83], [1.47, 9.95, 29.64], [-2.94, 3.33, 29.45], [-2.95, 3.33, 27.29], [1.47, 9.94, 27.29], [1.03, 9.96, 25.23], [-3.35, 3.32, 24.98], [-3.29, 3.31, 22.78], [1.12, 9.91, 22.97], [1.17, 10.15, 20.79], [-3.33, 3.32, 20.23], [1.47, 3.33, 31.56], [-0.73, 3.33, 31.83], [-0.73, 3.33, 29.64], [1.47, 3.33, 29.45], [1.47, 3.33, 27.29], [-0.74, 3.33, 27.29], [-1.18, 3.32, 25.23], [1.06, 3.32, 25.0], [1.13, 3.38, 22.76], [-1.08, 3.35, 22.97], [-1.21, 3.12, 20.8], [1.02, 3.13, 20.54], [3.68, 5.53, 31.56], [1.48, 5.54, 31.83], [1.47, 5.54, 29.64], [3.68, 5.54, 29.45], [3.67, 5.53, 27.29], [1.47, 5.53, 27.29], [1.03, 5.53, 25.22], [3.26, 5.53, 24.99], [3.38, 5.54, 22.76], [1.15, 5.56, 22.94], [0.95, 5.27, 20.74], [3.11, 5.58, 20.54], [-0.73, 1.12, 31.56], [3.68, 7.74, 31.83], [3.68, 7.74, 29.64], [-0.74, 1.12, 29.45], [-0.74, 1.12, 27.29], [3.67, 7.74, 27.29], [3.23, 7.72, 25.23], [5.46, 7.74, 24.98], [5.59, 7.74, 22.76], [3.35, 7.73, 22.97], [3.09, 7.82, 20.8], [5.41, 7.69, 20.48], [-2.94, 7.74, 31.56], [-5.14, 7.74, 31.83], [-5.15, 7.74, 29.64], [-2.94, 7.74, 29.45], [-2.95, 7.74, 27.29], [-5.15, 7.74, 27.29], [-5.59, 7.72, 25.23], [-3.36, 7.75, 24.99], [-3.33, 7.75, 22.75], [1.1, 1.15, 22.94], [-5.27, 7.6, 20.74], [-3.13, 7.68, 20.51], [-0.73, 9.95, 31.56], [-2.94, 9.95, 31.83], [-2.94, 9.95, 29.64], [-0.74, 9.95, 29.45], [-0.74, 9.94, 27.29], [-2.95, 9.94, 27.29], [3.24, 3.33, 25.22], [-1.15, 9.95, 24.99], [-1.06, 9.9, 22.77], [3.34, 3.34, 22.91], [3.29, 3.32, 20.7], [-1.07, 10.13, 20.52], [-5.15, 5.53, 31.56], [-0.73, 12.15, 31.83], [-0.73, 12.16, 29.64], [-5.15, 5.54, 29.45], [-5.15, 5.53, 27.29], [-0.74, 12.15, 27.29], [-1.18, 12.16, 25.23], [1.05, 12.15, 24.98], [-5.51, 5.53, 22.75], [-1.05, 12.12, 22.94], [5.24, 5.66, 20.75], [-5.45, 5.58, 20.45]], "largest_force_eV_per_A": 0.057}, "run_times": ["structure search with the learned potential PET-MAD and D3 (168 atoms): 397 s on 16 vCPUs (AMD EPYC).", "r²SCAN+rVV10 relaxation of a slab in our DFT code, 9 runs (60 to 168 atoms): 38 to 1,797 s each on 16 vCPUs (AMD EPYC, Intel Xeon).", "r²SCAN+rVV10 single point of a slab in our DFT code, 7 runs (60 to 168 atoms): 82 to 585 s each on 16 vCPUs (AMD EPYC, Intel Xeon)."]}